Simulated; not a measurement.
{"formula": "Ca3RuO6", "space_group": "P2_1/c", "property": "electronic permittivity and Born charges", "method": {"name": "HSE06 perturbation theory, with the ions held, on the structure from r²SCAN, in its magnetic order", "program": "dft", "known_error": "In our tests of HSE06 on 15 magnetic insulators, beside four in which it gave no value or didn't finish, the electronic permittivity was typically 6% from the measured one, and no crystal's mean error was much over 10%, except in two compounds of Eu, whose values were 20 and 51% too high, but no tested crystal had a moment on a 4d or 5d metal."}, "notes": ["HSE06, or a U, can also open a gap in a crystal that is really a metal, and an insulator's response then doesn't apply to it.", "The indices and the reflectance, at normal incidence, hold well below the gap and above the vibrations, and the polarisability is by Clausius and Mossotti's relation. A single permittivity is a mean over directions, and the single index and the reflectance follow from the mean electronic permittivity. The principal indices are listed lowest first, and the birefringence is their spread.", "Tensors have x along a and y in the plane of a and b, and a Born tensor is that of the atom at its site's listed position, with a row for each direction of the field. An element's sites are numbered in the structure's order.", "The structure's stability wasn't tested in HSE06.", "The remaining notes are on the crystal's structure and ground state.", "Without a U, r²SCAN can turn an insulating oxide or halide with moments into a metal.", "r²SCAN can give a metal moments that are too large, or that the real one lacks, and can choose the wrong order."], "caution": "Some of these results are doubtful; see the notes after them.", "values": {"electronic_permittivity": 5.77, "refractive_index": 2.4, "principal_refractive_indices": [2.255, 2.459, 2.484], "birefringence": 0.23, "reflectance_below_the_gap": 0.17, "electronic_polarisability_Å3_per_formula_unit": 18.5, "electronic_permittivity_tensor": [[5.34, 0, -0.46], [0, 6.05, 0], [-0.46, 0, 5.91]], "born_charges_e": [{"site": "Ca1", "mean": 3.25, "tensor": [[3.17, -0.35, 0.6], [0.58, 3.43, 0.1], [-0.61, 0.13, 3.16]]}, {"site": "Ca2", "mean": 2.46, "tensor": [[2.45, 0.07, -0.26], [-0.49, 2.51, 0.23], [0.12, 0.32, 2.4]]}, {"site": "Ru", "mean": 7.14, "tensor": [[6.99, -0.57, -0.28], [-0.04, 7.19, 0.28], [-0.36, -0.32, 7.25]]}, {"site": "O1", "mean": -2.57, "tensor": [[-1.97, 0.09, -0.75], [-0.11, -1.83, 0.18], [-0.78, 0.39, -3.92]]}, {"site": "O2", "mean": -2.53, "tensor": [[-3.34, 1.17, 0.44], [1.23, -2.51, -0.42], [0.67, -0.32, -1.73]]}, {"site": "O3", "mean": -2.55, "tensor": [[-2.22, -1.12, 0.41], [-1.19, -3.49, 0.53], [0.47, 0.61, -1.96]]}]}, "structure": {"cell": {"a": 5.511, "b": 5.788, "c": 9.641, "beta": 124.73}, "sites": [["Ca", "2a", 0, 0, 0], ["Ca", "4e", 0.2657, 0.0632, 0.7461], ["Ru", "2d", 0.5, 0, 0.5], ["O", "4e", 0.1592, 0.0478, 0.2749], ["O", "4e", 0.2735, 0.6791, 0.0555], ["O", "4e", 0.4009, 0.2242, 0.0688]], "relaxed_in": "r²SCAN", "starting_structure": "a guess, made by putting other elements into another crystal's structure, and relaxing or resizing it with learned potentials"}, "ground_state": {"method": "r²SCAN", "program": "dft", "energy_above_hull_meV_per_atom": 8, "magnetic_order": "ferromagnetic"}, "notes_on_the_results": {"notes": ["The crystal has no gap in r²SCAN, and a separate run found one of 0.95 eV in HSE06.", "Where the gap without exact exchange is narrow or closed, as it is here, HSE06's electronic permittivity can be far off.", "The remaining notes are on the crystal's structure and ground state.", "The ground state leaves out spin–orbit coupling, which is strong on Ru, and can change or remove the moments, and with them the order and any gap."]}, "run_times": {"this_property": ["HSE06 single point (20 atoms, 36 k-points, spin-polarised): 63 s on 16 vCPUs (AMD EPYC).", "HSE06 DFPT permittivity and Born charges with their ground state (20 atoms, 36 k-points, 144-point k-mesh for the field's response in a reduced basis, 12-point k-mesh for the exact exchange in that response, spin-polarised): 1.7 h on 32 vCPUs (AMD EPYC).", "Together these used 56 vCPU-hours."]}}